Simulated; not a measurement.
{"material": "amorphous SiO₂/largely crystalline HfO₂ with an oxide layer of 50% Be and 50% Nb, at 10.9×10¹⁴ cations/cm²", "family": "thinner and thicker dipole layers between amorphous silica and largely crystalline hafnia", "design": {"dopant": "Nb", "codopant": "Be", "share": 50, "cations": 12}, "added_cations_1e14_per_cm2": {"Be": 5.44, "Nb": 5.44}, "method": "Learned potentials made this structure. NEP89 quenched the two films, and PET-MAD relaxed them, and then, with every mass set to 25 u, melted the middle of the stack at 5000 K, held it at 3200 K for 4.5 ps, cooled it to 1400 K in 9 ps and then to 100 K, and relaxed it. r²SCAN at 500 eV (PAW, Γ point, dipole correction) then relaxed it for up to 12 steps, towards 0.12 eV/Å. Atoms tagged 0 stayed where the potentials put them, and those tagged 2 moved as one body. The undoped stacks' and crystalline oxides' values were calculated beforehand in the DFT code, with the same PAW files. A threshold shift is the vacuum step of a blank, which is the same stack with a layer of HfO₂, less this stack's. The blank's layer has as many cations as this one. What HSE06 adds to the blank is taken from a blank with eight. No cell was tested for whether bonds still join the silica to the hafnia.", "check_against_measurements": "At this dose the method failed its check. With La, Al and Y, mean shifts from the blank were 0.37 V off, where predicting no shift gives 0.29, though the three came out in the measured order. From the stack with no layer, which wasn't the check's zero, they were 0.20 V off. The measured values were interpolated or scaled from other doses, and the other elements and quantities are unchecked at this one. No measured shift was compared for Be. No measured shift was compared for Nb.", "limits": "There is no silicon channel, gate metal or fixed charge, and the layer was put at the interface by hand. The potentials have no explicit long-range electrostatics. PET-MAD's energies favour large dipoles more than r²SCAN's do, so it probably exaggerates differences between layers. The slab's free faces can set its gap. The melt's height is fixed by an assumed volume for each oxide, which the added thickness mostly repeats.", "note": "This is one small glass. Its step scatters from glass to glass by 0.6 to 1.2 V, depending on the layer, so only the mean of many is a prediction. A state's shares are as the DFT code divides it among the atoms, and another division would give other shares.", "zero_of_the_shifts": "The blank only adds HfO₂ to HfO₂, which should shift nothing, yet its vacuum step lies 0.41 ± 0.05 V from that of the stack with no layer, for an unknown cause. So the zero of these shifts is unsure by about that much, and those from the blank were mostly more negative than the measured ones. This layer's mean shift is negative from the blank and positive from the stack with no layer, so the calculation doesn't show which way it moves a threshold.", "threshold_shift_of_all_cells_V": {"mean": -0.128, "standard_error": 0.07, "cells": 126, "mean_from_the_stack_with_no_layer": 0.292}, "r2SCAN": {"vacuum_step_hafnia_less_silica_eV": 0.496, "slab_gap_eV": 2.795, "highest_filled_state_shares": {"Si": 0.0, "O": 0.96, "Hf": 0.04, "Nb": 0.0, "Be": 0.0}, "lowest_empty_state_shares": {"Si": 0.01, "O": 0.34, "Hf": 0.03, "Nb": 0.61, "Be": 0.01}, "threshold_shift_V": -2.101, "largest_force_left_eV_per_angstrom": 0.054, "dopants": {"Be": {"effective_coordination_number": 3.46, "oxygen_bond_angstrom": 1.601, "share_of_its_oxygens_on_Si": 0.47, "share_of_its_oxygens_on_Hf": 0.37}, "Nb": {"effective_coordination_number": 4.0, "oxygen_bond_angstrom": 1.872, "share_of_its_oxygens_on_Si": 0.36, "share_of_its_oxygens_on_Hf": 0.36}}, "Si_O_Si_bridges": 39, "oxygens_on_one_Si": 18, "O_O_bonds": 0}, "structure_from_the_learned_potentials": {"cell_angstrom": [10.5, 10.5, 30.0], "elements": "Si Si Si O Si O Si O O O O Si Si Si Si O O Si O Si Si O O Si O Si O O Si O O Si O Si O Si Si O Si Si Si O O O O O O O O Si O O O O Si O O O O O O O O O O O O O O O O O O Hf Hf O O O O O O O O O Hf O O O O O O O O Hf O O O Hf O Hf O O Hf O Hf Hf Hf O O O Hf O O Hf Hf O O Hf O O Hf Hf O O O Hf Hf O O Hf Hf O Hf O O O O Hf Hf O O Hf O O O Nb Nb O Nb Be O O O Nb Be Be O O O O O O O Nb O O O O O Nb Be Be Be O O O O", "tags": "101111000111011101011101101001101000010001110000010101001001000001010111211112112111222122212111221211221122222222112222112121111211212112121221111111111111111111111111111111111", "positions_angstrom": [[0.281, 8.86, 11.987], [4.583, 10.281, 6.306], [3.344, 6.06, 11.288], [10.047, 10.25, 12.22], [5.82, 5.253, 16.954], [6.206, 3.267, 11.185], [7.96, 3.932, 8.692], [3.571, 0.845, 5.548], [2.392, 4.998, 7.81], [7.157, 9.677, 19.316], [6.004, 6.986, 9.837], [7.212, 7.055, 10.95], [2.43, 1.911, 6.065], [2.952, 1.109, 11.612], [4.728, 3.215, 10.618], [3.006, 0.66, 10.041], [4.439, 0.126, 7.909], [0.524, 2.891, 11.876], [9.932, 1.533, 7.564], [7.393, 4.251, 11.598], [8.952, 0.766, 11.541], [1.842, 8.532, 12.244], [4.771, 2.489, 9.087], [1.717, 3.813, 16.234], [4.035, 4.679, 10.797], [3.667, 1.329, 8.71], [3.093, 6.769, 9.853], [2.744, 3.464, 5.637], [8.448, 7.494, 6.863], [0.422, 3.804, 13.232], [3.326, 0.016, 12.716], [3.612, 7.319, 6.593], [4.077, 6.915, 12.447], [7.721, 10.218, 6.124], [0.664, 5.128, 5.944], [2.115, 6.365, 8.642], [6.062, 6.389, 8.332], [7.989, 3.886, 13.045], [2.249, 4.91, 6.185], [8.604, 1.15, 8.418], [9.87, 1.815, 5.96], [1.498, 1.634, 12.006], [10.491, 8.458, 10.457], [8.643, 6.587, 10.265], [9.361, 3.34, 5.623], [0.924, 1.578, 5.496], [7.606, 2.42, 8.233], [9.434, 7.773, 8.141], [8.337, 8.736, 5.822], [9.868, 7.297, 9.568], [4.711, 6.505, 7.471], [3.973, 2.325, 11.711], [7.852, 10.403, 7.737], [7.553, 0.558, 12.317], [9.651, 4.77, 6.367], [9.295, 4.494, 7.939], [0.629, 6.186, 9.406], [6.132, 10.405, 5.779], [3.072, 6.178, 5.537], [6.894, 5.764, 11.869], [4.128, 8.732, 6.007], [7.008, 7.414, 7.557], [8.808, 6.131, 6.032], [6.715, 4.896, 8.321], [2.352, 7.602, 7.603], [8.925, 4.325, 15.673], [8.712, 0.802, 5.381], [5.23, 7.934, 18.148], [2.51, 1.845, 7.692], [8.907, 0.694, 9.932], [7.521, 8.439, 11.624], [8.333, 4.047, 10.273], [8.628, 1.599, 24.546], [9.292, 6.805, 20.264], [5.439, 10.464, 20.259], [10.139, 5.094, 20.964], [9.701, 5.742, 18.457], [8.597, 3.35, 22.591], [3.869, 10.259, 18.958], [1.549, 0.851, 17.89], [0.943, 8.585, 24.619], [9.471, 8.704, 20.964], [5.531, 1.74, 18.739], [10.157, 3.041, 18.344], [4.752, 5.087, 23.075], [8.631, 8.591, 24.555], [8.595, 10.338, 22.599], [2.183, 5.56, 19.138], [5.872, 3.341, 22.779], [3.382, 1.592, 24.557], [8.6, 6.849, 22.59], [8.204, 1.916, 17.182], [0.627, 6.844, 22.79], [0.166, 3.239, 20.237], [0.844, 5.142, 16.618], [1.947, 2.451, 20.213], [3.383, 8.582, 24.546], [7.341, 6.84, 24.172], [9.842, 1.611, 20.942], [10.008, 5.095, 23.077], [4.137, 0.948, 16.703], [5.375, 5.082, 20.97], [7.336, 3.345, 24.172], [3.348, 6.821, 22.597], [5.452, 6.783, 19.972], [8.656, 0.033, 20.457], [10.008, 8.59, 23.088], [3.342, 10.344, 22.601], [3.343, 3.332, 22.592], [3.381, 5.078, 24.552], [10.008, 1.593, 23.084], [0.941, 1.593, 24.614], [0.938, 5.093, 24.609], [7.339, 10.342, 24.18], [7.171, 8.287, 17.762], [2.058, 7.026, 14.271], [0.62, 3.343, 22.793], [2.092, 10.339, 24.189], [6.192, 8.588, 24.603], [0.621, 10.34, 22.806], [6.033, 3.115, 20.302], [8.468, 4.234, 17.688], [6.187, 5.092, 24.601], [9.538, 2.226, 11.882], [8.628, 5.099, 24.542], [10.112, 1.33, 17.009], [3.378, 1.769, 18.518], [5.043, 8.536, 20.892], [7.576, 3.931, 19.436], [2.091, 6.835, 24.182], [4.184, 9.423, 17.068], [1.673, 9.802, 20.458], [4.751, 1.592, 23.081], [0.191, 7.802, 19.026], [6.189, 1.598, 24.604], [7.018, 1.285, 20.795], [7.916, 9.612, 14.179], [4.759, 8.586, 23.079], [6.235, 1.562, 16.625], [5.867, 10.342, 22.795], [6.23, 9.831, 16.808], [2.092, 3.339, 24.18], [5.873, 6.837, 22.781], [7.385, 7.093, 19.658], [0.696, 2.637, 15.808], [3.842, 8.784, 13.26], [3.365, 6.053, 15.147], [10.242, 7.848, 13.224], [1.124, 9.664, 18.859], [0.918, 5.215, 10.73], [1.764, 5.9, 11.849], [5.239, 5.812, 15.524], [3.922, 8.63, 15.135], [9.337, 3.327, 14.221], [7.035, 9.503, 12.6], [1.367, 7.082, 12.94], [10.366, 10.131, 15.737], [4.444, 1.635, 21.031], [2.714, 4.293, 14.999], [4.83, 5.41, 18.271], [0.8, 3.772, 10.588], [8.708, 8.044, 16.353], [6.306, 3.708, 16.837], [1.212, 6.5, 17.96], [6.432, 1.4, 14.755], [3.992, 3.508, 19.664], [2.952, 6.408, 16.816], [2.772, 3.502, 17.464], [9.769, 10.453, 18.645], [9.396, 8.859, 14.873], [7.611, 0.856, 13.985], [3.48, 4.588, 18.632], [3.247, 2.86, 20.991], [9.007, 1.563, 14.539], [2.18, 8.448, 17.695], [7.186, 6.066, 17.294], [5.534, 9.195, 12.98]]}, "structure_after_r2SCAN": {"cell_angstrom": [10.5, 10.5, 30.0], "elements": "Si Si Si O Si O Si O O O O Si Si Si Si O O Si O Si Si O O Si O Si O O Si O O Si O Si O Si Si O Si Si Si O O O O O O O O Si O O O O Si O O O O O O O O O O O O O O O O O O Hf Hf O O O O O O O O O Hf O O O O O O O O Hf O O O Hf O Hf O O Hf O Hf Hf Hf O O O Hf O O Hf Hf O O Hf O O Hf Hf O O O Hf Hf O O Hf Hf O Hf O O O O Hf Hf O O Hf O O O Nb Nb O Nb Be O O O Nb Be Be O O O O O O O Nb O O O O O Nb Be Be Be O O O O", "tags": "101111000111011101011101101001101000010001110000010101001001000001010111211112112111222122212111221211221122222222112222112121111211212112121221111111111111111111111111111111111", "positions_angstrom": [[0.237, 8.649, 12.032], [4.583, 10.281, 6.306], [3.197, 5.9, 11.277], [10.012, 10.051, 12.191], [5.673, 4.616, 16.911], [6.146, 3.316, 11.209], [7.96, 3.932, 8.692], [3.571, 0.845, 5.548], [2.392, 4.998, 7.81], [6.989, 8.971, 19.321], [5.997, 6.904, 9.858], [7.254, 6.957, 10.916], [2.43, 1.911, 6.065], [2.972, 0.965, 11.596], [4.69, 3.133, 10.643], [2.994, 0.617, 9.998], [4.439, 0.126, 7.909], [0.499, 2.714, 11.887], [9.932, 1.533, 7.564], [7.411, 4.179, 11.64], [8.91, 0.584, 11.541], [1.764, 8.288, 12.444], [4.771, 2.489, 9.087], [1.624, 3.164, 16.246], [3.852, 4.518, 10.767], [3.667, 1.329, 8.71], [3.063, 6.722, 9.881], [2.744, 3.464, 5.637], [8.448, 7.494, 6.863], [0.402, 3.559, 13.277], [3.331, -0.221, 12.592], [3.612, 7.319, 6.593], [3.945, 6.656, 12.474], [7.721, 10.218, 6.124], [0.664, 5.128, 5.944], [2.115, 6.365, 8.642], [6.062, 6.389, 8.332], [7.997, 3.72, 13.052], [2.249, 4.91, 6.185], [8.604, 1.15, 8.418], [9.87, 1.815, 5.96], [1.521, 1.49, 11.994], [10.575, 8.297, 10.462], [8.651, 6.466, 10.178], [9.361, 3.34, 5.623], [0.924, 1.578, 5.496], [7.606, 2.42, 8.233], [9.434, 7.773, 8.141], [8.337, 8.736, 5.822], [9.879, 7.215, 9.537], [4.711, 6.505, 7.471], [4.031, 2.154, 11.726], [7.852, 10.403, 7.737], [7.489, 0.356, 12.271], [9.651, 4.77, 6.367], [9.295, 4.494, 7.939], [0.606, 6.083, 9.313], [6.132, 10.405, 5.779], [3.072, 6.178, 5.537], [6.993, 5.722, 11.916], [4.128, 8.732, 6.007], [7.008, 7.414, 7.557], [8.808, 6.131, 6.032], [6.715, 4.896, 8.321], [2.352, 7.602, 7.603], [8.822, 3.822, 15.714], [8.712, 0.802, 5.381], [5.075, 7.264, 18.103], [2.51, 1.845, 7.692], [8.895, 0.635, 9.918], [7.603, 8.368, 11.491], [8.316, 3.969, 10.284], [8.437, 0.86, 24.53], [9.148, 6.092, 20.245], [5.283, 9.74, 20.272], [9.971, 4.37, 20.946], [9.535, 5.109, 18.427], [8.407, 2.61, 22.576], [3.726, 9.576, 18.944], [1.412, 0.195, 17.908], [0.752, 7.846, 24.604], [9.308, 7.985, 20.942], [5.409, 1.078, 18.736], [10.01, 2.401, 18.381], [4.561, 4.348, 23.06], [8.44, 7.852, 24.54], [8.404, 9.599, 22.584], [2.122, 4.94, 19.123], [5.681, 2.601, 22.764], [3.191, 0.852, 24.542], [8.41, 6.11, 22.575], [8.077, 1.258, 17.152], [0.437, 6.104, 22.775], [0.012, 2.52, 20.292], [0.745, 4.477, 16.652], [1.796, 1.77, 20.211], [3.193, 7.843, 24.53], [7.151, 6.101, 24.156], [9.687, 0.87, 20.927], [9.817, 4.356, 23.062], [3.995, 0.318, 16.714], [5.257, 4.378, 20.958], [7.146, 2.606, 24.156], [3.158, 6.082, 22.582], [5.306, 6.071, 19.955], [8.494, -0.693, 20.458], [9.817, 7.851, 23.073], [3.152, 9.605, 22.586], [3.152, 2.592, 22.576], [3.191, 4.339, 24.536], [9.818, 0.854, 23.068], [0.75, 0.854, 24.599], [0.748, 4.354, 24.594], [7.148, 9.603, 24.164], [7.004, 7.619, 17.746], [1.807, 6.343, 14.282], [0.429, 2.604, 22.778], [1.902, 9.599, 24.174], [6.002, 7.849, 24.588], [0.43, 9.601, 22.79], [5.898, 2.413, 20.327], [8.314, 3.594, 17.709], [5.996, 4.352, 24.586], [9.522, 2.023, 11.928], [8.438, 4.36, 24.527], [10.006, 0.731, 17.077], [3.25, 1.099, 18.547], [4.87, 7.812, 20.87], [7.418, 3.245, 19.435], [1.9, 6.095, 24.167], [4.053, 8.796, 17.06], [1.505, 9.123, 20.454], [4.56, 0.853, 23.066], [0.09, 7.117, 19.037], [5.998, 0.858, 24.589], [6.856, 0.564, 20.81], [7.805, 9.262, 14.082], [4.569, 7.847, 23.064], [6.093, 0.933, 16.631], [5.676, 9.602, 22.78], [6.083, 9.189, 16.787], [1.901, 2.6, 24.165], [5.683, 6.098, 22.766], [7.232, 6.396, 19.646], [0.566, 2.028, 15.8], [3.82, 8.542, 13.206], [3.205, 5.431, 15.075], [10.112, 7.539, 13.13], [0.976, 8.982, 18.855], [0.794, 5.032, 10.621], [1.604, 5.742, 11.736], [5.086, 5.185, 15.488], [3.742, 8.242, 15.032], [9.294, 2.956, 14.217], [7.006, 9.297, 12.539], [1.215, 6.784, 12.99], [10.176, 9.615, 15.688], [4.26, 0.909, 20.999], [2.622, 3.643, 15.018], [4.69, 4.727, 18.238], [0.694, 3.583, 10.566], [8.48, 7.492, 16.236], [6.196, 3.08, 16.807], [1.122, 5.852, 17.949], [6.256, 0.878, 14.746], [3.852, 2.832, 19.687], [2.828, 5.793, 16.75], [2.649, 2.828, 17.483], [9.613, 9.769, 18.624], [9.191, 8.381, 14.817], [7.491, 0.528, 13.967], [3.355, 3.899, 18.634], [3.097, 2.149, 20.989], [8.853, 1.217, 14.435], [2.029, 7.806, 17.648], [7.026, 5.442, 17.267], [5.526, 8.874, 12.891]]}, "run_times": ["melt and quench of 2 cells with the learned potential PET-MAD, 64 runs (177 atoms): 2,100 to 5,420 s each on 4 vCPUs (AMD EPYC, Intel Xeon).", "r²SCAN relaxation, 127 runs (177 atoms): 115 to 738 s each on 16 vCPUs (AMD EPYC, Intel Xeon).", "HSE06 single point, 4 runs (177 atoms): 435 to 541 s each on 16 vCPUs (AMD EPYC)."]}